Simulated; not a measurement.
{"formula": "Hg4BeSe5", "space_group": "I-4", "property": "point defect", "of": {"defect": "Hg on Se's site", "site": ["Se", "8g", 0.0843, 0.8201, 0.789]}, "method": {"name": "r²SCAN+rVV10 supercell at one k-point, searched from several starting structures in PBEsol, corrected for its size, and set against HSE06's band edges", "program": "VASP 6.6.1, with our DFT code for the band edges and the permittivity, and pydefect 0.10.1 for the correction"}, "notes": ["The remaining notes are on the crystal's structure and ground state.", "With spin–orbit coupling a gap in r²SCAN+rVV10 is usually too narrow, so it needn't be nearer the real one than the gap without."], "caution": "Some of these results are doubtful; see the notes after them.", "values": {"host_band_gap_eV": 0.62, "stable_charges": [2, 1, 0], "transition_levels": [{"charges": "+2/+1", "above_valence_band_eV": 0.61, "below_conduction_band_eV": 0.01, "kind": "shallow donor"}, {"charges": "+1/0", "above_valence_band_eV": 0.62, "below_conduction_band_eV": 0.0, "kind": "shallow donor"}], "formation_energy_with_fermi_level_at_valence_band_top_eV": {"+2": -0.2, "+1": 0.41, "0": 1.02}, "formation_energy_with_fermi_level_in_mid_gap_eV": 0.42, "growth_for_these_energies": {"favours_the_defect": "most", "chemical_potentials_from_elements_at_0_K_eV": {"Hg": 0.0, "Se": -0.51}, "in_equilibrium_with": ["the phases into which the crystal would decompose, in its place", "elemental Hg", "solid HgSe from the Materials Project"]}, "opposite_growth": {"chemical_potentials_from_elements_at_0_K_eV": {"Hg": -0.51, "Se": 0.0}, "in_equilibrium_with": ["the phases into which the crystal would decompose, in its place", "elemental Se", "solid HgSe from the Materials Project"], "adds_to_formation_energy_eV": 1.01}}, "structure": {"cell": {"a": 9.336, "c": 5.957}, "sites": [["Hg", "8g", 0.1011, 0.2874, 0.4983], ["Be", "2a", 0, 0, 0], ["Se", "2c", 0, 0.5, 0.25], ["Se", "8g", 0.0843, 0.8201, 0.789]], "relaxed_in": "r²SCAN+rVV10", "starting_structure": "a calculated one, made by putting other elements into a structure from the Materials Project or the Crystallography Open Database and relaxing it with the learned potential PET-OMat"}, "ground_state": {"method": "r²SCAN+rVV10", "program": "our DFT code", "energy_above_hull_meV_per_atom": 35, "magnetic_order": "none"}, "notes_on_the_results": {"notes": ["Charges from +2 to −4 were calculated, in a supercell of 50 atoms whose images lie 11.1 Å apart. There, at one mean-value k-point, away from Γ, VASP relaxed 24 defect structures with PBEsol, and then, with r²SCAN+rVV10, the best at each charge that the defect held. A relaxation stops, often at its first step in the second functional, once it is predicted to gain under 4 meV more in the first or 8 meV in the second, and that gain is counted. One that runs out of steps may have up to 50 meV left. The size correction (after Kumagai and Oba) uses a static permittivity of 18.8 to 20.0 by axis, from our DFT code's perturbation theory with r²SCAN. That functional gives this crystal a direct gap of only 0.16 eV, so the permittivity is a rough one, from a coarse k-mesh that avoids the points of high symmetry.", "Aligned by the mean electrostatic potential, HSE06's valence-band top lies 0.24 eV below r²SCAN+rVV10's, and its conduction-band bottom 0.25 eV above r²SCAN+rVV10's, whose gap is 0.12 eV with the supercell's settings. Spin–orbit coupling is left out, and may narrow that gap by up to a few tenths of an eV. Unless it is said below, a deep level stays put while those edges move, so its depth changes by that edge's shift.", "The level (+2/+1) is shallow: no deeper state of its electron was found by a search that began in PBEsol, and a hydrogen-like model with a calculated band mass of 0.061 free-electron masses binds it by under 0.01 eV. The level (+1/0) is shallow: no deeper state of its electron was found by a search that began in PBEsol, and a hydrogen-like model with a calculated band mass of 0.061 free-electron masses binds it by under 0.01 eV.", "At a charge of +2, it has 1 Be at 2.70 Å and 3 Hg at 3.12 to 3.16 Å, where Se had 1 Be at 2.24 Å and 3 Hg at 2.65 to 2.69 Å.", "At a charge of 0 it or the atoms near it can rearrange, but the best such structure that was found misses being stable by 0.63 eV where it comes nearest: it has 1 Be at 2.44 Å and 3 Hg at 2.91 to 3.16 Å, where Se had 1 Be at 2.24 Å and 3 Hg at 2.65 to 2.69 Å, and lies 0.7 Å off the site, and one Hg atom has moved 1.2 Å off its site.", "These energies put the crystal 35 meV per atom above its competing phases of other formulas, so it is taken as level with them, which narrows the chemical potentials' range or fixes them.", "It didn't settle on every site, so a lower one may have been missed.", "These numbers aren't settled, and are only for information. With the Fermi level at the valence-band top, the formation energy came out at 4.28 eV at a charge of −2.", "With the Fermi level at the valence-band top, the formation energy is 3.24 eV at a charge of −1, 6.39 eV at −3 and 8.33 eV at −4. By these runs those charges are never stable, and in a larger cell the defect may not keep them.", "With the Fermi level less than 0.10 eV above the valence-band top its energy is below zero, so it would form until it had pushed the Fermi level back.", "With so narrow a gap in r²SCAN the bands are far from parabolic, so the band mass is rough, and so is a shallow level's depth. Only the nearest neighbours are listed, so longer bonds may be left out.", "The remaining notes are on the crystal's structure and ground state.", "In r²SCAN+rVV10, a gap as narrow as this crystal's is often half the real one, or less."], "on_the_method": {"known_error": "This sort of defect wasn't checked systematically, but donors' levels deeper than 0.1 eV were 0.4 eV from measured ones on average, and anion vacancies' 0.6 eV; formation energies were 0.5 eV off for Schottky and Frenkel pairs, nearly all in halides, and a like calculation of neutral oxygen vacancies was 0.8 eV off."}}, "run_times": {"this_property": ["Our DFT code, r²SCAN single point, 2 runs (10 atoms): 8 s (32 k-points) and 15 s (160 k-points) on 4 vCPUs (AMD EPYC).", "Our DFT code, r²SCAN single point with band energies (10 atoms, 96 k-points, bands at 91 k-points): 10 s on 16 vCPUs (AMD EPYC).", "Our DFT code, r²SCAN single point with band energies, 2 runs (10 atoms, 96 k-points, bands at 3 k-points): 10 s each on 4 vCPUs (AMD EPYC).", "Our DFT code, HSE06 single point (10 atoms, 81 k-points): 86 s on 16 vCPUs (Intel Xeon).", "Our DFT code, HSE06 single point with band energies (10 atoms, 81 k-points, bands at 3 k-points): 81 s on 16 vCPUs (AMD EPYC).", "Our DFT code, r²SCAN single point with band energies (10 atoms, 81 k-points, bands at 4 k-points): 15 s on 4 vCPUs (Intel Xeon 6975P-C).", "Our DFT code, r²SCAN DFPT permittivity and Born charges with their ground state (10 atoms, 45 k-points): 12 min on 4 vCPUs (Intel Xeon 6975P-C).", "Our DFT code, r²SCAN DFPT Γ-point phonons with their ground state (10 atoms, 45 k-points): 93 min on 4 vCPUs (AMD EPYC).", "pydefect, finite-size charge corrections, 27 runs: 2 to 4 s each on 4 vCPUs, summing to 64 s.", "Its runs, timed or not, include those on the perfect crystal, and any on an element, but not those behind its hull of competing phases."]}}